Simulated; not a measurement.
{"formula": "La5N4F", "space_group": "Immm", "property": "surface energy and work function", "of": {"face": "(0 1 3)", "terminations": ["half a plane of La, with F at 0.40 Å beneath it as cut", "half a plane of La, with N at 0.46 Å, La at 0.93 Å and N at 1.28 Å beneath it as cut"]}, "method": {"name": "r²SCAN on a slab", "program": "dft", "known_error": "In our r²SCAN tests, work functions were 0.2 eV too low on average and up to 0.7 (37 faces of 16 crystals), and five elements' mean surface energies within 21% of measurement; compounds' are untested."}, "notes": ["The surface stress is rough: in our test on one face of a metal, it went from 0.8 to 1.9 N/m with the mesh and the thickness.", "The cut leaves half of one plane on each side, and a face that ends in a whole plane can have very different values.", "The cut breaks 17.5 La–N (2.64 to 2.72 Å) and 6.6 La–F (2.64 to 2.77 Å) bonds per nm², for the two new faces together.", "The slab's two sides differ, so its energy and stress are their means, and any pair of numbers is in the order of the terminations.", "The slab is bare and stoichiometric. A learned potential (PET-OMat) chose its cut and starting positions, from which r²SCAN relaxed it, with its middle held. A reconstruction may have been missed, and no other thickness was tried."], "caution": "Some of these results are doubtful; see the notes after them.", "values": {"mean_surface_energy_J_per_m2": 0.99, "work_function_eV": [2.72, 2.53], "mean_tensile_surface_stress_averaged_over_directions_N_per_m": 0.1, "outer_atoms_move_out_from_slab_middle_A": [{"La": -0.28}, {"La": -0.09}]}, "structure": {"cell": {"a": 3.715, "b": 5.285, "c": 18.766}, "sites": [["La", "2a", 0, 0, 0], ["La", "4i", 0, 0, 0.1996], ["La", "4i", 0, 0, 0.3907], ["N", "4j", 0.5, 0, 0.0961], ["N", "4j", 0.5, 0, 0.3052], ["F", "2d", 0.5, 0, 0.5]], "relaxed_in": "r²SCAN", "starting_structure": "a calculated one from the Alexandria database", "slab": {"atoms": 60, "thickness_A": 12.1, "surface_cell": {"a": 7.43, "b": 12.42, "gamma": 81.4}}}, "ground_state": {"method": "r²SCAN", "program": "dft", "energy_above_hull_meV_per_atom": 30, "magnetic_order": "none"}, "notes_on_the_results": {"notes": ["Those differ slightly, which adds to the error of any difference between the runs, and can by itself fail a check.", "Relaxing moves La atoms by up to 1.5 Å, so the values are of a face that has rearranged, and may no longer end as it was cut.", "Another cut of this face gives 1.07 J/m², as the mean of its two sides.", "Another cut of this face gives 1.07 J/m²."]}, "run_times": {"this_property": ["The learned potential PET-OMat, first guess at the structure, which DFT may not use (10 atoms): 19 s on 4 vCPUs (AMD EPYC).", "The learned potential PET-OMat, screening and relaxations of candidate slabs, 3 runs (at most 112 atoms): from 53 s (1 face) to 4.4 min (14 faces) on 16 vCPUs (Intel Xeon), summing to 6.2 min.", "r²SCAN relaxation in a fixed cell, 6 runs (cell with vacuum): from 67 s (40 atoms, 35 k-points, 7 steps) to 5.8 min (60 atoms, 20 k-points, 7 steps) on 16 vCPUs, summing to 23 min.", "r²SCAN single point, 11 runs: from 51 s (20 atoms, 765 k-points) to 6.4 min (60 atoms, 40 k-points, cell with vacuum) on 16 vCPUs, summing to 28 min.", "r²SCAN single point (40 atoms, 88 k-points, cell with vacuum): 74 s on 16 vCPUs (AMD EPYC).", "Together these used 16 vCPU-hours.", "These runs were for 6 cuts of its faces together."]}}